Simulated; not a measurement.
{"formula": "MgFe2O4", "space_group": "Fd-3m", "property": "refractive index and optical absorption", "method": {"name": "r²SCAN+U by independent particles, moved to HSE06's gap, without excitons, local fields, phonons or spin–orbit coupling", "program": "dft", "known_error": "We have no test on magnets, and in our tests on 54 other crystals with direct gaps over 1.2 eV, it missed the refractive index measured below the gap by 3% on average."}, "notes": ["In a magnet one shift for all transitions is crude, and those within an ion's own shell, which colour many such crystals, are missing. Its magnetic order, with its orbitals, has less symmetry than the given structure, and so adds to any difference between polarisations. Domains, or warmth, would average that part out.", "The onsets share the error of HSE06's gap. In our tests on 44 magnetic insulators of 3d metals, HSE06 missed the measured gap, mostly an edge of absorption, by 0.7 eV on average, and was usually too wide.", "The remaining notes are on the crystal's structure and ground state.", "A real form can lie above another if it is made at high pressure or temperature. DFT can also misrank two forms, as r²SCAN puts rutile above anatase, and hcp Co above bcc.", "In our tests on oxides, the gap in r²SCAN with a U missed measured ones by 0.5 eV on average, and was about as often too wide as too narrow.", "r²SCAN+U can choose the wrong magnetic order, or give one to a crystal that really has none."], "caution": "Some of these results are doubtful; see the notes after them.", "structure": {"origin_choice": 2, "cell": {"a": 8.468}, "sites": [["Mg", "8a", 0.125, 0.125, 0.125], ["Fe", "16d", 0.5, 0.5, 0.5], ["O", "32e", 0.26, 0.26, 0.26]], "relaxed_in": "r²SCAN+U (U = 2.5 eV on Fe)", "starting_structure": "a calculated one from the Materials Project"}, "values": {"refractive_index_at_long_wavelengths": 2.05, "electronic_permittivity": 4.19, "refractive_index_at_589_nm": 2.13, "abbe_number": 16, "onset_of_direct_absorption_at_1_per_μm_eV": 3.13, "onset_above_band_gap_eV": 0.2, "onset_of_direct_absorption_at_10_per_μm_eV": 3.9, "direct_absorption_at_589_nm_per_μm": 0, "efficiency_of_an_ideal_solar_cell_0.5_μm_thick_by_direct_absorption_percent": 2.9}, "measured": ["Measured: refractive index 2.35 (spinel, at 589 nm).", "Measured: refractive index 2.39 (magnesioferrite, at 589 nm)."], "ground_state": {"method": "r²SCAN+U", "program": "dft", "energy_above_hull_meV_per_atom": 44, "magnetic_order": "antiferromagnetic"}, "notes_on_the_results": {"notes": ["Every transition is moved up by 0.94 eV, which makes the least direct gap 2.93 eV, as in HSE06. That is also its band gap.", "The transition across r²SCAN+U's least direct gap is forbidden or nearly so: its Kane energy 2|p|²/m is under 0.01 eV. The first transition at that point whose mean Kane energy is 1 eV or more lies 2.82 eV higher.", "Some polarisation reaches 1 per μm at 3.11 eV, and at 3.26 eV all of them do, a spread of 0.16 eV.", "Up to 10 eV, the mean ε₂, smoothed, has peaks of 3.7 at 5.0 eV and 6.7 at 6.1 eV.", "Sunlight (AM1.5G) offers 2.3 mA/cm² above the band gap of 2.93 eV, of which a film 500 nm thick on a mirror, with no reflection at its front, absorbs 1.2. With only the radiative loss of a perfect absorber with that gap, a film's efficiency would be 2.9%.", "The order of its spins splits polarisations that the given structure makes alike, so the spread of the onsets is unsure, and the birefringence may owe something to that order.", "The remaining notes are on the crystal's structure and ground state.", "The crystal lies 44 meV per atom above another structure of this formula, one from the Materials Project in space group P4_122."]}, "run_times": {"this_property": ["HSE06 single point (28 atoms, 32 k-points, spin-polarised): 3.1 min on 16 vCPUs (AMD EPYC).", "r²SCAN+U single point with independent-particle optics, 2 runs (28 atoms, 216 k-points, spin-polarised): 69 s (1 k-point for the optics, 78 empty bands) and 16 min (112 empty bands) on 16 vCPUs (AMD EPYC).", "Together these used 5.3 vCPU-hours."]}}